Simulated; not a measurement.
{"formula": "FeSe2", "space_group": "Pnnm", "property": "a first look at the mean thermal expansion and, from orthorhombic up, each axis's", "method": {"name": "quasi-harmonic phonons in a learned potential, starting from the crystal as relaxed in r²SCAN", "program": "the learned potential PET-OMAD", "settings": {"potential": "PET-OMAD"}, "run_in": "PET-OMAD", "by_quantity": ["bulk modulus: PET-OMAD, Reuss's bound at 300 K, on a structure that the potential relaxed and DFT didn't", "Grüneisen parameter: PET-OMAD, quasi-harmonic to first order, on a structure that the potential relaxed and DFT didn't, at 300 K", "heat capacity: PET-OMAD, quasi-harmonic to first order, at constant pressure, on a structure that the potential relaxed and DFT didn't, at 300 K", "linear thermal expansion: PET-OMAD, quasi-harmonic to first order, on a structure that the potential relaxed and DFT didn't, at 300 K; a mean over directions", "mean linear thermal expansion: PET-OMAD, quasi-harmonic to first order, on a structure that the potential relaxed and DFT didn't; a mean over directions"], "in_general": "The potential, not DFT, relaxes the crystal, whose phonons are calculated with it pulled and pushed. Grüneisen's relation gives the expansion, at the volume of 0 K. A potential's phonons can change erratically with strain. Which axis expands most is often wrong. The potential gives the forces and stresses. Our own scripts relax the crystal and take its compliance and force constants by finite differences, phonopy interpolates those, and the scripts sum over the modes.", "caveats": ["In our test PET-OMAD ranked the axes rightly for only 11 of 22 crystals. It leaves out electrons, spins, defects, melting and other changes of phase, and any anharmonicity beyond the modes' shift with strain.", "This first-order formula was chosen here over the full quasi-harmonic one because it matched measured expansions better, and this crystal may have been among those compared."]}, "caution": "Some of these results are doubtful; see the notes after them.", "structure": {"cell": {"a": 4.783, "b": 5.759, "c": 3.583}, "sites": [["Fe", "2a", 0, 0, 0], ["Se", "4g", 0.2134, 0.3697, 0]], "relaxed_in": "r²SCAN", "starting_structure": "a measured one from the Crystallography Open Database"}, "values": {"mean_linear_thermal_expansion_at_300_K_by_a_learned_potential_in_10⁻⁶/K": 9.0, "mean_linear_thermal_expansion_from_300_to_1000_K_by_a_learned_potential_in_10⁻⁶/K": 9.7, "mean_Grüneisen_parameter_at_300_K_by_a_learned_potential": 1.41, "thermal_pressure_coefficient_at_300_K_by_a_learned_potential_in_MPa/K": 3.35, "Reuss_bulk_modulus_at_300_K_by_a_learned_potential_in_GPa": "122.5 (and 126.3 at 0 K without vibrations)", "heat_capacity_at_constant_pressure_at_300_K_by_a_learned_potential_in_J/(K·mol_of_atoms)": 23.0, "thermal_expansion_along_a_at_300_K_by_a_learned_potential_in_10⁻⁶/K": 10.1, "thermal_expansion_along_b_at_300_K_by_a_learned_potential_in_10⁻⁶/K": 13.3, "thermal_expansion_along_c_at_300_K_by_a_learned_potential_in_10⁻⁶/K": 3.5}, "notes_on_the_results": {"notes": ["Thermal expansion, quasi-harmonic to first order, in the learned potential PET-OMAD, which learned PBEsol. The potential itself relaxed the crystal, to 15.88 Å³ per atom, and every value here is for that structure, which DFT didn't relax. The phonons are on a dense mesh, with the crystal pulled and pushed a little. The axes are those of its cell in Pnnm, with a = 4.71, b = 5.69 and c = 3.56 Å. The values along them are very unsure: the length of our pulls alone can part two equivalent directions by 10 × 10⁻⁶/K, as it did when hcp Zr was treated as orthorhombic. In our test PET-OMAD ranked the axes rightly for only 11 of 22 crystals. It leaves out electrons, spins, defects, melting and other changes of phase, and any anharmonicity beyond the modes' shift with strain.", "At 300 K the mean linear coefficient is 9.0 × 10⁻⁶/K: 10.1 along a, 13.3 along b and 3.5 along c. The mean coefficient is 4.4 at 100 K, 7.9 at 200 K, 9.4 at 400 K, 9.6 at 500 K, 9.8 at 700 K, 9.9 at 1000 K and 9.9 at 1300 K, and averages 9.7 from 300 to 1000 K. The modes and the stiffness are kept as at 0 K, so a real crystal's coefficient usually rises further when hot.", "At 300 K the coefficient is the mean Grüneisen parameter, 1.41, times the heat capacity, 2.37 J/(K cm³), over three times the bulk modulus, 124.4 GPa by Reuss's bound, all at the volume that zero-point motion gives at 0 K. The first two multiply to the thermal pressure coefficient, by which the pressure rises at fixed volume: 3.35 MPa/K.", "The lowest third of the modes, at 140 cm⁻¹ on average and with 83% of their kinetic energy on Se, have a Grüneisen parameter of 0.88, and add 2.0 × 10⁻⁶/K to the mean coefficient. For the middle third (213 cm⁻¹, 90% on Se) those are 1.55 and 3.3, and for the highest (281 cm⁻¹, 74% on Fe) 1.87 and 3.7.", "If the cell were held, the thermal pressure would grow by 3.29 along a, 4.64 along b and 2.33 along c, in MPa/K. The compliances that turn that into strain, at the volume of 0 K, are S₁₁ = 5.69, S₂₂ = 3.65, S₃₃ = 5.57, S₁₂ = −0.76, S₁₃ = −2.21 and S₂₃ = −0.46 per TPa.", "Zero-point motion changes the static crystal's volume by +0.49%, and warming to 300 K by a further +0.50%. That takes the bulk modulus from the static crystal's 126.3 GPa to 122.5. The heat capacity at 300 K is 22.8 J/(K·mol of atoms) at constant volume, and 23.0 at constant pressure."], "on_the_method": {"caveats": ["The phonons are on a dense mesh, with the crystal pulled and pushed a little. The axes are those of its cell in Pnnm, with a = 4.71, b = 5.69 and c = 3.56 Å. The values along them are very unsure: the length of our pulls alone can part two equivalent directions by 10 × 10⁻⁶/K, as it did when hcp Zr was treated as orthorhombic."]}}, "run_times": {"this_calculation": ["The learned potential PET-OMAD, relaxation (6 atoms): 14 s on 4 vCPUs (AMD EPYC).", "The learned potential PET-OMAD, relaxation, and quasi-harmonic phonons in supercells (6-atom unit cell): 2.7 min on 4 vCPUs (AMD EPYC).", "Together these used 12 vCPU-minutes."]}}